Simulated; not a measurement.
{"formula": "Y2Ta3Si4", "space_group": "P2_1/c", "property": "orbital make-up of the electronic states", "method": {"name": "r²SCAN, with Löwdin's projections of the states", "program": "our DFT code", "known_error": "In our tests on 61 crystals, our DFT code and VASP agreed within 0.05 eV on a centre and 1 point on a share nine times in ten, but another choice of orbitals often changes a share by 10 to 60% of itself, and typically moves a centre by 0.1 eV, or by 0.3 for an early metal's d and 0.7 for a metal's p."}, "notes": ["Our DFT code projects the states on free atoms' orbitals, made orthogonal by Löwdin's method, and our own script averages over energy, so counts and shares are approximate.", "A shell's centre is the mean energy of the middle 80% of its filled states, over all its element's atoms, and its marks are the means around their 10% and 90% points. Its count includes its share of the bonds, so a formally empty shell has one too.", "Energies are from the Fermi level, and states are counted down to −17 eV. A shell may have gaps between its marks, so its centre is a mean and needn't be a level. Weight in a distant band can pull a mark far out, and the centre too.", "Densities of states are of both spins, and are converged to about 5%, except beside narrow peaks and in dips. Those at the Fermi level are averaged over about 0.1 eV, so beside a steep edge they take in its tail.", "The rest of the states lies in shells that aren't named, such as most elements' outer s, or in no orbital, as between the atoms. Most metals' empty p shells aren't projected on, so their neighbours' counts and shares take in part of that weight.", "The d shell of Y is wide enough to take in part of the neighbours' states, so its weight in the filled states and at the Fermi level can be too high.", "These states are calculated without spin–orbit coupling, which would split Ta 5d."], "values": {"filled_shells": {"Y 4d": {"electrons_per_atom": 2.4, "centre_eV": -2.46, "lower_mark_eV": -7.4, "upper_mark_eV": -0.4}, "Ta 5d": {"electrons_per_atom": 4.2, "centre_eV": -2.3, "lower_mark_eV": -5.9, "upper_mark_eV": -0.5}, "Si 3p": {"electrons_per_atom": 2.9, "centre_eV": -3.27, "lower_mark_eV": -6.2, "upper_mark_eV": -1.5}}, "states_at_the_fermi_level_per_eV_per_atom": 0.42, "mean_states_per_eV_per_atom_in_ranges_from_the_fermi_level": {"−1.5 to 0 eV": 0.58, "−0.3 to 0 eV": 0.47, "0 to 0.3 eV": 0.32, "0 to 1.5 eV": 0.34}, "shares_at_the_fermi_level_percent": {"Ta 5d": 55, "Y 4d": 26, "Si 3p": 12, "the rest": 7}, "states_at_the_fermi_level_per_eV_per_atom_of_its_element": {"Y 4d": 0.48, "Ta 5d": 0.69, "Si 3p": 0.11}}, "structure": {"cell": {"a": 7.006, "b": 7.021, "c": 6.865, "beta": 108.8}, "sites": [["Y", "4e", 0.3126, 0.1694, 0.4351], ["Ta", "2a", 0, 0, 0], ["Ta", "4e", 0.2432, 0.6762, 0.2523], ["Si", "4e", 0.0064, 0.1253, 0.6281], ["Si", "4e", 0.4159, 0.5367, 0.6317]], "relaxed_in": "r²SCAN", "starting_structure": "a calculated one from the Alexandria database"}, "ground_state": {"method": "r²SCAN", "program": "our DFT code", "energy_above_hull_meV_per_atom": 0, "magnetic_order": "none"}, "notes_on_the_results": {"notes": ["Within 1.5 eV of the Fermi level the density of states, per eV and atom and averaged over about 0.1 eV, is highest (0.79) at −1.00 eV. Within 1.5 eV of the Fermi level it is lowest (0.11) at +0.45 eV."]}, "run_times": {"this_property": ["Our DFT code, r²SCAN single point with density of states (18 atoms, 180 k-points, 10×10×10 k-mesh for the density of states): 77 s on 16 vCPUs (AMD EPYC)."]}}